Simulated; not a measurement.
{"formula": "LaMgRhGe2", "space_group": "I-4m2", "property": "band gap", "method": {"name": "HSE06, without phonons or spin–orbit coupling", "program": "dft", "known_error": "In our tests HSE06 closed several narrow gaps, of up to 0.3 eV, and an optical one of 0.75 eV. A zero can also be false where the real crystal has a lower symmetry."}, "values": {"band_gap_eV": 0.0}, "structure": {"cell": {"a": 4.207, "c": 11.185}, "sites": [["La", "2a", 0, 0, 0], ["Mg", "2c", 0, 0.5, 0.25], ["Rh", "2d", 0, 0.5, 0.75], ["Ge", "4e", 0, 0, 0.3859]], "relaxed_in": "r²SCAN", "starting_structure": "a calculated one from the Open Quantum Materials Database"}, "ground_state": {"method": "r²SCAN", "program": "dft", "energy_above_hull_meV_per_atom": 28, "band_gap_eV": 0.0, "magnetic_order": "none"}, "run_times": {"this_property": ["HSE06 single point with band energies (5 atoms, 147 k-points, bands at 8 k-points): 19 s on 16 vCPUs (AMD EPYC)."]}}